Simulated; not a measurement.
{"formula": "TlAgO2", "space_group": "R-3m", "property": "surface energy and work function", "of": {"face": "(0 0 0 1)", "termination": "half a plane of Ag, with O at 2.07 Å beneath it as cut"}, "method": {"name": "r²SCAN on a slab", "program": "dft", "known_error": "In our r²SCAN tests, work functions were 0.2 eV too low on average and up to 0.7 (37 faces of 16 crystals), and five elements' mean surface energies within 21% of measurement; compounds' are untested."}, "notes": ["The surface stress is rough: in our test on one face of a metal, it went from 0.8 to 1.9 N/m with the mesh and the thickness.", "The cut leaves half of one plane on each side, and a face that ends in a whole plane can have very different values.", "The cut breaks 9.8 Ag–O (2.07 Å) bonds per nm², for the two new faces together.", "The slab is bare and stoichiometric. A learned potential (PET-OMat) chose its cut and starting positions, from which r²SCAN relaxed it. A reconstruction may have been missed, and no other thickness was tried.", "The values leave out spin–orbit coupling.", "The remaining notes are on the crystal's structure and ground state.", "r²SCAN puts Cu's and Ag's filled d levels too high, so such a compound's gap is typically 0.8 to 1.5 eV too narrow, and can close."], "caution": "Some of these results are doubtful; see the notes after them.", "values": {"surface_energy_J_per_m2": 1.06, "work_function_eV": 4.18, "tensile_surface_stress_averaged_over_directions_N_per_m": 0.2, "outer_atoms_move_out_from_slab_middle_A": {"Ag": -0.68}}, "structure": {"cell": {"a": 3.427, "c": 19.199}, "sites": [["Tl", "3a", 0, 0, 0], ["Ag", "3b", 0, 0, 0.5], ["O", "6c", 0, 0, 0.3921]], "relaxed_in": "r²SCAN", "starting_structure": "a calculated one from the Materials Cloud three-dimensional crystals database, as copied in the data set Massive Atomic Diversity", "slab": {"atoms": 16, "thickness_A": 12.8, "surface_cell": {"a": 3.43, "b": 5.94, "gamma": 90.0}}}, "ground_state": {"method": "r²SCAN", "program": "dft", "energy_above_hull_meV_per_atom": 0, "magnetic_order": "none"}, "notes_on_the_results": {"notes": ["Relaxing moves Ag atoms by up to 1.9 Å, so the values are of a face that has rearranged, and may no longer end as it was cut."]}, "run_times": {"this_property": ["The learned potential PET-OMat, first guess at the structure, which DFT may not use (4 atoms): 13 s on 4 vCPUs (AMD EPYC).", "The learned potential PET-OMat, screening and relaxations of candidate slabs, 3 runs (at most 112 atoms): from 52 s (1 face) to 3.2 min (12 faces) on 16 vCPUs (AMD EPYC), summing to 5.2 min.", "r²SCAN relaxation in a fixed cell, 4 runs (cell with vacuum): from 28 s (16 atoms, 77 k-points, 4 steps) to 3.0 min (40 atoms, 36 k-points, 5 steps) on 16 vCPUs (Intel Xeon), summing to 6.7 min.", "r²SCAN single point, 6 runs: from 20 s (24 atoms, 144 k-points, cell with vacuum) to 3.5 min (40 atoms, 72 k-points, cell with vacuum) on 16 vCPUs, summing to 8.0 min.", "r²SCAN single point (4 atoms, 3,312 k-points): 36 s on 4 vCPUs (Intel Xeon).", "r²SCAN single point with band energies (40 atoms, 72 k-points, bands at 20 k-points, cell with vacuum): 2.8 min on 16 vCPUs (Intel Xeon).", "Together these used 6.1 vCPU-hours.", "These runs were for 4 cuts of its faces together."]}}